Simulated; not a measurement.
{"formula": "Tl2TcCl4F2", "space_group": "C2/m", "property": "magnetic ground state among collinear orders", "method": {"name": "r²SCAN+rVV10", "program": "dft", "known_error": "On insulators without a U in our tests, it told rightly whether a magnet has a net moment or is an antiferromagnet in 124 of 135, missed measured ordered moments by 0.4 μB on average, and gave an order to 9 of 22 that really have none. Its competing phases and elements may have used any of our builds. Put on one zero, their energies agreed within 0.13 meV per atom in nine of ten, but about one magnetic run in fifty ended in another state."}, "notes": ["The moments are spins alone, and a site's is that within a sphere whose radius is about 0.4 of its atom's shortest bond. That holds only a third to three quarters of a 4d or 5d ion's spin.", "The values with spin–orbit coupling rest on a further run, with no atom moved and the spins started along c. All the others leave it out.", "Without a U, the gap in r²SCAN+rVV10 of a compound with moments on an open d shell can be several times too narrow."], "caution": "Some of these results are doubtful; see the notes after them.", "values": {"magnetic_order": "antiferromagnetic", "kind_of_order_is_decided_in_this_method": true, "net_moment_μB_per_formula_unit": 0.0, "site_moments_μB": {"Tc": [1.62, -1.62], "Cl": [0.04, -0.04], "F": [0.09, -0.09]}, "with_spin_orbit": {"sizes_of_spin_moments_μB": {"Tc": 1.62}}, "without_it_on_the_same_k_points": {"sizes_of_spin_moments_μB": {"Tc": 1.62}}, "list_of_orders": [{"order": "the ground state's order (spins opposed in all of the Tc–Tc pairs at 5.52 Å and all at 6.46 Å)", "energy_meV_per_magnetic_atom": -7.6}, {"order": "spins opposed in all of the Tc–Tc pairs at 5.52 Å and half at 6.46 Å", "energy_meV_per_magnetic_atom": -7.5}, {"order": "spins opposed in none of the Tc–Tc pairs at 5.52 Å and all at 6.46 Å", "energy_meV_per_magnetic_atom": -4.8}, {"order": "spins opposed in none of the Tc–Tc pairs at 5.52 Å and half at 6.46 Å", "energy_meV_per_magnetic_atom": -4.4}, {"order": "parallel spins", "energy_meV_per_magnetic_atom": 0}]}, "structure": {"cell": {"a": 10.965, "b": 6.82, "c": 5.514, "beta": 100.73}, "sites": [["Tl", "4i", 0.3287, 0, 0.6854], ["Tc", "2a", 0, 0, 0], ["Cl", "8j", 0.0976, 0.2462, 0.8036], ["F", "4i", 0.1412, 0, 0.2701]], "relaxed_in": "r²SCAN+rVV10", "starting_structure": "a calculated one from the Alexandria database"}, "ground_state": {"method": "r²SCAN+rVV10", "program": "dft", "energy_above_hull_meV_per_atom": 30}, "notes_on_the_results": {"notes": ["By their coarse meshes of k-points, the list's energies can be several meV off.", "Spins are opposed in all of the Tc–Tc pairs at 5.51 Å and in all at 6.46 Å.", "This is the lowest state found from 11 collinear starts. The list's distances and energies, per Tc, are from rougher runs with fewer k-points, on the structure relaxed from parallel spins. With the two compared states relaxed and with the full k-points, this state lies 7.7 meV per Tc below parallel spins. The list leaves out further states, from −2.3 up."]}}